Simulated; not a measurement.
{"material": "amorphous Al₆₆Hf₂₅La₉ oxide", "family": "amorphous high-κ oxides", "design": {"base": "Al", "second": "La", "second_percent": 9, "third": "Hf", "third_percent": 25, "fourth": null, "fourth_percent": 0, "nitrogen": 0}, "nominal_atomic_percent": {"Al": 25.14, "Hf": 9.52, "La": 3.43, "O": 61.9}, "method": "One cell of this glass, which learned potentials quenched from the melt and DFT then relaxed. One cell's values scatter about the glass's. Springs kept the hot anions from pairing. So fast a quench leaves more disorder than a real glass has, and the composition may really crystallise or unmix. VASP then calculated the cells in r²SCAN+rVV10 at one k-point, without spin. A cell counts as relaxed if no force is over 0.15 eV/Å. A learned potential proposes how the ions follow a strain or a field, and directions in which it slides are pinned. That can leave one cell's modulus a fifth too high. The moduli are Voigt's averages, an upper bound. Neighbours are counted within 1.32 times the cation's usual distance to its three nearest anions, and their means are over the cations. The mean bond length averages each kind of bond's median. The formation energy is from the elements' crystals and molecules, whose runs had their own cutoff and k-meshes, with no correction. The electrons' responses are plain r²SCAN's. The spectrum is of independent electrons on a finer mesh, with the empty bands raised by HSE06's shift. Tauc's line is fitted where α is 30,000 to 200,000 per cm, and no gap is given where it ends well below the cells' lowest transitions. The index is at 633 nm, from ε∞ in a finite field, with that spectrum's dispersion.", "check_against_measurements": {"summary": "Against measurements on dense films and bulk glasses of oxides and oxynitrides, this method's mean error, and its root-mean-square error in a change, were: density 1% low and 5% (45 cases); Young's modulus 18% low and 21% (29 cases); index 1% high and 3% (34 cases); dielectric constant κ 3% low and 37% (76 cases); Tauc gap 13% low and 23% (31 cases, and 1 with no value). Over amorphous materials of all sorts, they were 1% high and 2% for 50 bond lengths, and 1% high and 13% for 53 coordination numbers. No formation energy or thermal conductivity was compared.", "properties": {"density": {"bar": "met", "least_change_taken_as_resolved": "12%"}, "Young's modulus": {"bar": "missed, with an error in a change of 21% (23% among films), against a bar of 11% and 64% for predicting no change", "least_change_taken_as_resolved": "26%"}, "refractive index": {"bar": "missed, with an error in a change of 4.1% among films, against a bar of 3.5% and 19% for predicting no change", "least_change_taken_as_resolved": "7%"}, "dielectric constant κ": {"bar": "missed, with an error in a change of 37% (45% among films), against a bar of 15% and 90% for predicting no change", "least_change_taken_as_resolved": "57%"}, "Tauc gap": {"bar": "missed, with an error in a change of 23%, against a bar of 9% and 39% for predicting no change", "least_change_taken_as_resolved": "26%"}, "mean bond length": {"bar": "missed, with an error in a change of 2.7% among films, against a bar of 2% and 22% for predicting no change", "least_change_taken_as_resolved": "4%"}, "mean coordination number": {"bar": "missed, with an error in a change of 13% (15% among films), against a bar of 10% and 69% for predicting no change", "least_change_taken_as_resolved": "17%"}}}, "atoms_in_the_cell": {"Al": 24, "Hf": 9, "La": 4, "O": 60}, "density_g_per_cm3": 5.288, "youngs_modulus_gpa": 111.843, "mean_coordination": 5.135, "mean_bond_length_angstrom": 1.988, "formation_energy_ev_per_atom": -3.403, "static_dielectric_constant": 13.964, "refractive_index": 1.829, "tauc_gap_ev": 6.068, "bulk_modulus_gpa": 94.317, "shear_modulus_gpa": 42.939, "electronic_dielectric_constant": 3.278, "hse06_gap_between_levels_at_gamma_ev": 5.345, "failures": [], "structure_from_the_learned_potential": {"cubic_cell_side_angstrom": 10.593, "positions_angstrom": {"Al": [[0.197, 5.017, 9.216], [8.79, 6.191, 4.018], [7.204, 8.542, 8.261], [2.387, 1.006, 5.651], [9.755, 6.907, 6.768], [3.783, 6.992, 1.187], [10.501, 3.35, 4.395], [4.556, 10.471, 7.732], [9.125, 6.345, 1.103], [6.967, 1.146, 3.824], [1.556, 2.698, 9.807], [9.831, 0.963, 2.769], [6.513, 9.616, 5.605], [8.322, 0.819, 8.674], [3.673, 9.346, 4.832], [0.257, 0.262, 10.484], [2.147, 5.944, 7.632], [5.41, 2.106, 6.423], [9.742, 8.032, 9.859], [7.865, 5.976, 8.433], [3.723, 9.683, 10.58], [4.769, 5.121, 6.97], [4.708, 7.413, 8.602], [3.53, 4.785, 9.836]], "Hf": [[7.912, 3.691, 6.075], [10.443, 1.929, 7.165], [3.803, 1.072, 2.317], [2.887, 3.769, 4.729], [5.12, 6.827, 4.321], [5.332, 2.174, 10.108], [9.387, 9.564, 5.618], [1.729, 9.261, 7.858], [8.464, 3.314, 10.34]], "La": [[5.934, 4.655, 2.016], [1.306, 4.822, 1.885], [1.275, 8.684, 2.893], [7.287, 10.064, 1.034]], "O": [[9.083, 4.54, 4.541], [8.524, 7.939, 0.59], [7.628, 8.727, 6.567], [10.353, 10.408, 4.089], [5.903, 3.809, 6.867], [9.903, 6.474, 2.64], [0.219, 8.494, 6.767], [6.481, 3.849, 10.181], [4.988, 1.567, 8.199], [8.312, 2.554, 7.833], [7.893, 9.776, 9.302], [8.26, 5.614, 6.769], [9.423, 7.458, 5.08], [0.256, 3.747, 0.037], [3.051, 4.88, 6.553], [8.311, 4.766, 1.187], [5.047, 0.22, 0.328], [7.026, 6.196, 3.843], [5.743, 0.349, 6.355], [10.501, 2.56, 2.836], [3.013, 7.844, 4.284], [9.407, 2.419, 5.528], [5.011, 2.559, 1.468], [1.255, 2.436, 5.44], [10.41, 6.44, 10.428], [0.427, 9.268, 9.581], [5.478, 0.517, 3.157], [5.13, 7.065, 2.261], [6.652, 2.449, 4.965], [4.15, 7.956, 10.325], [2.771, 0.109, 4.094], [9.858, 1.341, 9.464], [1.175, 4.659, 4.156], [1.262, 0.496, 7.017], [1.979, 5.374, 9.334], [7.369, 1.493, 10.155], [5.235, 6.649, 6.347], [0.384, 5.869, 7.501], [7.724, 10.295, 4.549], [3.774, 2.16, 5.749], [3.877, 5.245, 0.858], [4.406, 4.926, 4.063], [0.808, 3.268, 8.279], [4.481, 5.593, 8.65], [5.327, 8.845, 4.666], [8.94, 4.795, 9.13], [2.868, 7.562, 7.845], [3.339, 3.071, 9.813], [3.201, 10.152, 8.98], [3.311, 9.986, 6.452], [1.674, 1.209, 0.069], [10.065, 10.44, 1.39], [2.93, 9.862, 1.548], [6.545, 6.984, 8.9], [2.87, 2.729, 2.996], [5.437, 9.006, 8.142], [8.943, 7.466, 8.368], [9.178, 0.235, 7.157], [2.115, 7.02, 1.681], [8.077, 1.275, 2.471]]}}, "structure_relaxed_by_dft": {"cubic_cell_side_angstrom": 10.578, "positions_angstrom": {"Al": [[0.198, 5.04, 9.206], [8.782, 6.19, 4.002], [7.196, 8.528, 8.256], [2.373, 1.002, 5.644], [9.73, 6.904, 6.766], [3.769, 6.974, 1.18], [10.479, 3.352, 4.392], [4.539, 10.464, 7.722], [9.143, 6.339, 1.096], [6.949, 1.142, 3.813], [1.555, 2.69, 9.768], [9.832, 0.949, 2.778], [6.49, 9.598, 5.591], [8.329, 0.812, 8.68], [3.643, 9.33, 4.81], [0.279, 0.262, 10.499], [2.146, 5.948, 7.616], [5.399, 2.103, 6.414], [9.69, 8.071, 9.838], [7.841, 5.958, 8.431], [3.697, 9.669, 10.569], [4.777, 5.129, 6.952], [4.697, 7.412, 8.597], [3.537, 4.782, 9.805]], "Hf": [[7.894, 3.694, 6.069], [10.431, 1.935, 7.142], [3.774, 1.065, 2.301], [2.886, 3.766, 4.749], [5.11, 6.816, 4.307], [5.333, 2.178, 10.092], [9.364, 9.548, 5.624], [1.728, 9.248, 7.843], [8.49, 3.292, 10.297]], "La": [[5.957, 4.651, 1.99], [1.389, 4.681, 1.889], [1.21, 8.566, 2.893], [7.273, 10.038, 1.056]], "O": [[9.065, 4.539, 4.531], [8.503, 7.941, 0.618], [7.607, 8.723, 6.561], [10.344, 10.384, 4.098], [5.892, 3.805, 6.851], [9.905, 6.5, 2.643], [0.202, 8.485, 6.781], [6.493, 3.841, 10.144], [4.967, 1.572, 8.186], [8.324, 2.561, 7.845], [7.938, 9.737, 9.304], [8.236, 5.611, 6.76], [9.407, 7.454, 5.076], [0.247, 3.745, 0.022], [3.056, 4.883, 6.543], [8.334, 4.753, 1.173], [5.012, 0.228, 0.333], [7.022, 6.201, 3.821], [5.734, 0.349, 6.347], [10.503, 2.55, 2.835], [2.98, 7.82, 4.295], [9.382, 2.417, 5.513], [4.991, 2.565, 1.46], [1.242, 2.434, 5.438], [10.383, 6.474, 10.376], [0.428, 9.277, 9.567], [5.466, 0.521, 3.128], [5.116, 7.061, 2.254], [6.639, 2.439, 4.96], [4.124, 7.943, 10.309], [2.77, 0.128, 4.083], [9.849, 1.353, 9.5], [1.174, 4.651, 4.164], [1.252, 0.49, 7.004], [1.985, 5.375, 9.316], [7.355, 1.474, 10.132], [5.247, 6.655, 6.331], [0.387, 5.871, 7.486], [7.705, 10.276, 4.537], [3.757, 2.157, 5.746], [3.897, 5.229, 0.841], [4.404, 4.913, 4.055], [0.812, 3.272, 8.252], [4.48, 5.594, 8.625], [5.302, 8.838, 4.645], [8.941, 4.797, 9.11], [2.881, 7.558, 7.825], [3.334, 3.069, 9.789], [3.185, 10.151, 8.97], [3.3, 9.971, 6.438], [1.691, 1.229, 0.103], [10.072, 10.402, 1.41], [2.902, 9.82, 1.552], [6.529, 6.979, 8.913], [2.858, 2.751, 2.982], [5.436, 9.01, 8.15], [8.909, 7.459, 8.354], [9.171, 0.242, 7.167], [2.106, 6.939, 1.684], [8.081, 1.271, 2.475]]}}, "run_times": ["melt and quench on the learned potential PET-MAD-S 1.6 (with VASP's single points, to correct its pressure), 6 runs (97 to 102 atoms): 9,951 to 11,048 s each on 4 vCPUs (AMD EPYC).", "r²SCAN+rVV10 relaxation in VASP, 6 runs (97 to 102 atoms): 405 to 1,761 s each on 16 vCPUs (AMD EPYC).", "r²SCAN response to a field in VASP, 4 runs (97 to 102 atoms): 811 to 2,008 s each on 16 vCPUs (AMD EPYC, Intel Xeon).", "r²SCAN+rVV10 force constants in VASP, 4 runs (97 to 102 atoms): 764 to 1,188 s each on 16 vCPUs (AMD EPYC).", "r²SCAN+rVV10 elastic constants in VASP, 6 runs (97 to 102 atoms): 650 to 1,510 s each on 16 vCPUs (AMD EPYC, Intel Xeon).", "HSE06 levels in VASP, 4 runs (97 to 102 atoms): 213 to 300 s each on 16 vCPUs (AMD EPYC).", "r²SCAN optical spectrum in VASP, 4 runs (97 to 102 atoms): 619 to 1,079 s each on 16 vCPUs (AMD EPYC)."]}